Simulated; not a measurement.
{"formula": "Bi1.5Tb0.5S3", "space_group": "Pnma", "property": "random alloy", "of": {"alloy": "(Bi1-xTbx)2S3", "x": 0.25}, "method": {"name": "r²SCAN+rVV10 on a special quasirandom cell of 120 atoms, at 0 K and without the entropy of mixing; the gap is HSE06's without spin–orbit coupling, self-consistent on one k-point, plus what a dense mesh adds in the end members, and with degenerate band edges averaged", "program": "Our DFT code, and icet 4.0 for the arrangement", "known_error": "In our tests on 56 compounds of Tl, Pb or Bi, HSE06 without spin–orbit coupling missed the measured gap by 0.5 eV on average, and was usually too wide."}, "notes": ["Real 4f levels can lie within the gap, and absorb light below it.", "Holding 4f in the core leaves false steps in volume: in our tests on insulators it was about 2% too large with Pr or Nd and 1 to 2% too small with Dy to Tm, against about 0.5% too large with La, Y or Lu. So the end members' difference in size, and the mixing energy that comes from it, can be far off where that difference is small.", "The distances are means over each shared site's 7 nearest atoms.", "Tb is spread evenly over 2 kinds of site, though real atoms may prefer one.", "Tb is calculated as trivalent, with its 4f electrons held in the core, so their moment and levels are left out. Its PAW file is pslibrary's, regenerated with an added f projector that was set by agreement with VASP.", "Coordinates of k are in the reciprocal axes of the conventional cell."], "caution": "Some of these results are doubtful; see the notes after them.", "values": {"band_gap_eV": 2.15, "band_gap_with_spin_orbit_eV": null, "gap_type": "indirect", "valence_top_at": "near k = (0.33, 0, 0)", "conduction_bottom_at": "Γ", "least_direct_gap_eV": 2.25, "bowing_at_this_x_eV": null, "end_members_gaps_in_this_structure_eV": {"Bi2S3": 1.98}, "mixing_energy_meV_per_atom": 18.2, "interaction_parameter_eV_per_shared_site": 0.243, "formation_energy_eV_per_atom": -0.934, "density_g_per_cm3": 6.79, "volume_Å3_per_atom": 23.92, "volume_above_vegards_law_percent": -1.0, "mean_nearest_neighbour_distances_Å": {"Bi–S": 2.92, "Tb–S": 2.84}}, "structure": {"cell": {"a": 11.063, "b": 3.967, "c": 10.903}, "sites": [[{"Bi": 0.75, "Tb": 0.25}, "4c", 0.0034, 0.25, 0.1781], [{"Bi": 0.75, "Tb": 0.25}, "4c", 0.328, 0.25, 0.9738], ["S", "4c", 0.0481, 0.25, 0.6296], ["S", "4c", 0.219, 0.25, 0.3065], ["S", "4c", 0.3796, 0.25, 0.5566]], "relaxed_in": "r²SCAN+rVV10", "starting_structure": "one between the relaxed Bi2S3 and Tb2S3, both begun in the structure of Bi2S3, which is a measured one from the Crystallography Open Database"}, "ground_state": {"method": "r²SCAN+rVV10", "program": "our DFT code", "energy_above_hull_meV_per_atom": 18}, "notes_on_the_results": {"notes": ["Those differ slightly, which adds to the error of any difference between the runs, and can by itself fail a check.", "The gap with spin–orbit coupling isn't given, since our DFT code can't add it with the PAW data that hold the 4f electrons of Tb in the core.", "The bowing has no value, since the end members' structures differ too much. Taken as they stand, the gaps would give −1.57 eV.", "That figure is of the gap from near k = (0.33, 0, 0) to Γ, which is 1.98 eV in Bi2S3 and 1.48 in Tb2S3.", "In the form that it relaxes to, Tb2S3 has a gap of 1.27 eV.", "Tb2S3 keeps this space group, but differs much from Bi2S3 in its atoms' places or its cell's shape, and the mixing energy and Vegard's law are taken from that form.", "The structure is the supercell's average, in Bi2S3's symmetry, and the atoms lie up to 0.43 Å from its sites. A learned potential took the relaxation's first steps, and DFT finished it.", "The formation energy is relative to rhombohedral Bi, hcp Tb (taken without spin, though weak 5d moments would lower that metal by about 20 meV per atom in r²SCAN with 4f frozen) and orthorhombic S₈.", "Holding 4f in the core leaves false steps in formation energy from one lanthanide to the next. Gd's and Lu's, with 4f in the valence, are 0.15 and 0.2 too weak on that scale. The steps are smaller in alloys. A frozen 4f shell overstates the lanthanides' contraction. In our r²SCAN tests against measured cells, insulators' volumes were typically 2% too large with Pr or Nd and 1 to 2% too small with Dy to Tm, against 0.5% too large with Y, La or Lu."]}, "run_times": {"this_property": ["Our DFT code, r²SCAN+rVV10 single point, 2 runs (20 atoms): 8 s (12 k-points) and 31 s (20 k-points, spin-polarised) on 4 vCPUs.", "Our DFT code, r²SCAN+rVV10 relaxation (20 atoms, 20 k-points, 7 steps): 17 s on 4 vCPUs (AMD EPYC 9R45).", "Our DFT code, r²SCAN+rVV10 relaxation (20 atoms, 90 k-points, 2 steps): 17 s on 16 vCPUs (AMD EPYC).", "Our DFT code, r²SCAN+rVV10 single point with band energies, 3 runs (20 atoms, 20 k-points): from 5 s (bands at 22 k-points) to 8 s (bands at 59 k-points) on 16 vCPUs (AMD EPYC), summing to 20 s.", "Our DFT code, r²SCAN+rVV10 single point with band energies, 2 runs (20 atoms, 20 k-points, bands at 10 k-points): 9 to 11 s each on 4 vCPUs (AMD EPYC).", "Our DFT code, r²SCAN+rVV10+SOC single point with band energies, 2 runs (20 atoms, 12 k-points): 13 s (bands at 16 k-points) and 18 s (with a search for the band edges over many further k-points) on 16 vCPUs (AMD EPYC).", "The learned potential PET-OMat, first guess at the structure, which DFT may not use (20 atoms): 11 s on 4 vCPUs (Intel Xeon).", "Our DFT code, r²SCAN+rVV10 single point, 4 runs (20 atoms): from 28 s (48 k-points) to 79 s (12 k-points, spin-polarised) on 4 vCPUs (Intel Xeon), summing to 3.4 min.", "Our DFT code, r²SCAN+rVV10 single point, 3 runs (20 atoms): from 11 s (96 k-points) to 19 s (90 k-points) on 16 vCPUs (Intel Xeon), summing to 48 s.", "Our DFT code, r²SCAN+rVV10 relaxation, 4 runs: from 5 s (20 atoms, 24 k-points, 2 steps) to 3.9 min (120 atoms, 2×2×2 k-mesh, 6 steps) on 16 vCPUs (Intel Xeon), summing to 4.3 min.", "Our DFT code, r²SCAN+rVV10 single point with band energies, 3 runs: from 7 s (20 atoms, 72 k-points, bands at 4 k-points) to 74 s (120 atoms, 1 k-point, bands at 3 k-points) on 16 vCPUs (Intel Xeon), summing to 1.8 min.", "The learned potential PET-OMat, relaxations of the shaken end members, with the choice of their supercell (120 atoms): 31 s on 4 vCPUs (Intel Xeon).", "Our DFT code, HSE06 single point with band energies (20 atoms, 24 k-points, bands at 3 k-points): 21 s on 32 vCPUs (Intel Xeon).", "Our DFT code, HSE06 single point with band energies (20 atoms, 6 k-points, bands at 3 k-points): 68 s on 16 vCPUs (Intel Xeon).", "Our DFT code, HSE06 single point with band energies (20 atoms, 63 k-points, bands at 3 k-points): 4.9 min on 32 vCPUs (Intel Xeon).", "Our DFT code, HSE06 single point with band energies (20 atoms, 6 k-points, bands at 3 k-points): 5.7 min on 16 vCPUs (Intel Xeon).", "icet and the learned potential PET-OMat, search for a special quasirandom structure, and its relaxation to start DFT from (120 atoms): 53 s on 4 vCPUs (Intel Xeon).", "Our DFT code, HSE06 single point with unfolded bands (120 atoms, 1 k-point, bands at 3 k-points): 36 min on 32 vCPUs (Intel Xeon).", "Together these used 26 vCPU-hours.", "Of these, the runs added for a random alloy's supercell (methods run: r²SCAN+rVV10, a learned potential, HSE06) used 26 vCPU-hours.", "A calculation may also rest on runs that weren't added for it.", "Its runs, timed or not, include those on its pure end members."]}}